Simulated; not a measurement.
{"formula": "Na2BaPbBr6", "space_group": "R3", "property": "Bader charges", "method": {"name": "r²SCAN+rVV10, with Bader's analysis of the density", "program": "our DFT code", "known_error": "In our tests on over 100 crystals, our DFT code's and VASP's mean charges of an element differed by 0.01 e in the median, and by about 0.3 e at most, in perchlorates, where our DFT code's match a calculation with all the electrons."}, "notes": ["A Bader charge is not an oxidation state: in a salt it's usually smaller, and in an alloy it also counts how the atoms share the space.", "Our own script averages the atoms' charges, and gives any maximum of the density on a bond between two like atoms of a non-metal or metalloid to those atoms.", "The values leave out spin–orbit coupling.", "The remaining notes are on the crystal's structure and ground state.", "Without spin–orbit coupling, the gap in r²SCAN+rVV10 of a halide of Tl or Pb is typically about 10% too narrow.", "With spin–orbit coupling a gap in r²SCAN+rVV10 is usually too narrow, so it needn't be nearer the real one than the gap without."], "structure": {"cell": {"a": 7.643, "c": 19.877}, "sites": [["Na", "3a", 0, 0, 0], ["Na", "3a", 0, 0, 0.493], ["Ba", "3a", 0, 0, 0.2055], ["Pb", "3a", 0, 0, 0.6949], ["Br", "9b", 0.024, 0.3178, 0.0905], ["Br", "9b", 0.0182, 0.6167, 0.2588]], "relaxed_in": "r²SCAN+rVV10", "starting_structure": "a calculated one from the Alexandria database"}, "values": {"mean_charges_e": {"Na": 0.87, "Ba": 1.58, "Pb": 1.23, "Br": -0.76}, "mean_basin_volumes_Å3": {"Na": 9.4, "Ba": 29.2, "Pb": 26.5, "Br": 42.6}}, "ground_state": {"method": "r²SCAN+rVV10", "program": "our DFT code", "energy_above_hull_meV_per_atom": 57, "magnetic_order": "none"}, "run_times": {"this_property": ["Our DFT code, r²SCAN+rVV10 single point with Bader charges (10 atoms, 5×5×5 k-mesh): 80 s on 4 vCPUs (Intel Xeon)."]}}